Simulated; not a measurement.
{"formula": "K3ScSb2Se6", "space_group": "C2/m", "property": "electric field gradients and quadrupole couplings", "method": {"name": "r²SCAN+rVV10", "program": "dft", "known_error": "In our tests on 74 crystals, 83 quadrupole couplings of various elements lay typically 10% from the measured ones, and within 25% four times in five, though small ones can be far off."}, "notes": ["The gradients are for atoms at rest. Vzz is the tensor's principal value of largest size. A coupling is the size of eQVzz/h, for the isotope's tabulated quadrupole moment Q (Stone, IAEA, INDC(NDS)-0833, 2021). A site's number counts its element's sites in the structure's order.", "Spin–orbit coupling is left out, which can move the gradients at and beside Sb. In our tests it moved some heavy elements' by next to nothing, and Bi's in Bi₂Se₃ by over half.", "The remaining notes are on the crystal's structure and ground state.", "The gap in r²SCAN+rVV10 is typically 20 to 30% too narrow, by our tests."], "values": {"sites": {"K1": {"Vzz_1e21_V_per_m2": -1.62, "asymmetry": 0.03, "isotope": "39K", "quadrupole_coupling_size_MHz": 2.37, "highest_NQR_line_MHz": 1.18}, "K2": {"Vzz_1e21_V_per_m2": -1.59, "asymmetry": 0.04, "isotope": "39K", "quadrupole_coupling_size_MHz": 2.32, "highest_NQR_line_MHz": 1.16}, "Sc": {"Vzz_1e21_V_per_m2": 0.64, "asymmetry": 0.2, "isotope": "45Sc", "quadrupole_coupling_size_MHz": 3.43, "highest_NQR_line_MHz": 0.732}, "Sb": {"Vzz_1e21_V_per_m2": -0.84, "asymmetry": 0.03, "Vzz_axis": "at 57° to its shortest bond (to Se)", "isotope": "121Sb", "quadrupole_coupling_size_MHz": 11.0, "highest_NQR_line_MHz": 3.31}, "Se1": {"Vzz_1e21_V_per_m2": -13.0, "asymmetry": 0.02}, "Se2": {"Vzz_1e21_V_per_m2": -12.8, "asymmetry": 0.04}}}, "structure": {"cell": {"a": 7.153, "b": 12.386, "c": 7.893, "beta": 107.6}, "sites": [["K", "2a", 0, 0, 0], ["K", "4g", 0, 0.3283, 0], ["Sc", "2d", 0, 0.5, 0.5], ["Sb", "4h", 0, 0.1661, 0.5], ["Se", "4i", 0.2493, 0, 0.7053], ["Se", "8j", 0.2275, 0.3403, 0.7034]], "relaxed_in": "r²SCAN+rVV10", "starting_structure": "a calculated one from the Alexandria database"}, "ground_state": {"method": "r²SCAN+rVV10", "program": "dft", "energy_above_hull_meV_per_atom": 13, "magnetic_order": "none"}, "notes_on_the_results": {"notes": ["By Löwdin's projections, Sb's p orbital along the axis of Vzz holds 0.80 electrons, and the two across it 0.78 each on average. These counts move charge from anions to cations, so they compare only between sites with like neighbours, and to about 0.03 electron. In our tests an imbalance of under 0.2 electron followed the gradient poorly."]}, "run_times": {"this_property": ["r²SCAN+rVV10 single point with electric field gradients (12 atoms, 135 k-points): 11 s on 16 vCPUs (Intel Xeon).", "r²SCAN+rVV10 single point (12 atoms, 135 k-points): 22 s on 16 vCPUs (Intel Xeon).", "Together these used 8.8 vCPU-minutes."]}}